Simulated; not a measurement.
{"formula": "NaGdHgPb", "space_group": "F-43m", "property": "relaxed structure and formation energy", "method": {"name": "r²SCAN", "program": "our DFT code", "known_error": "On alloys and other crystals with few anions or none in our tests, it missed measured formation enthalpies by 0.05 eV per atom and volumes by 1.5% on average. Its competing phases and elements may have used any of our builds. Put on one zero, their energies agreed within 0.13 meV per atom in nine of ten, but about one magnetic run in fifty ended in another state."}, "notes": ["A learned potential took the relaxation's first steps, and DFT finished it. No distortion of lower symmetry was looked for, except any that an order of spins or orbitals brings, so the crystal may be unstable against one.", "The values with spin–orbit coupling rest on a further run, with no atom moved and the spins started along c. All the others leave it out. In our tests on six compounds, our DFT code and VASP differed by 0.01 eV per atom on average in the coupling's effect on the formation energy.", "The hull is built from a list of measured and predicted phases of these elements, in the same method. Most of those were relaxed by a learned potential and then loosely by DFT, which in a few left the potential's cell as it was.", "Without spin–orbit coupling, which lowers free atoms of Tl, Pb, Bi and Po, the cohesive energy is too high.", "Our list of phases has no other structure of this formula, so none was compared.", "r²SCAN can choose the wrong magnetic order in a metal."], "caution": "Some of these results are doubtful; see the notes after them.", "values": {"formation_energy_eV_per_atom": -0.461, "energy_above_hull_meV_per_atom": 4, "cohesive_energy_eV_per_atom": 2.56, "band_gap_eV": 0.0, "states_at_fermi_level_per_eV_per_atom": 0.13, "unenhanced_sommerfeld_coefficient_mJ_per_K2_per_mol_of_atoms": 0.3, "density_g_per_cm3": 9.22, "volume_Å3_per_atom": 26.48, "magnetic_order": "antiferromagnetic", "kind_of_order_is_decided_in_this_method": true, "net_moment_μB_per_formula_unit": 0.0, "formation_energy_with_spin_orbit_eV_per_atom": -0.495, "band_gap_with_spin_orbit_eV": 0.0, "states_at_fermi_level_with_spin_orbit_per_eV_per_atom": 0.12, "dimensions_of_bonding": 3, "is_polar": false, "nearest_neighbours_Å": {"Gd–Hg": 3.25, "Na–Hg": 3.25, "Na–Pb": 3.25}, "neighbours": {"Na": "4 Hg at 3.25 Å, 4 Pb at 3.25 Å and 6 Gd at 3.76 Å", "Gd": "4 Hg at 3.25 Å, 4 Pb at 3.25 Å and 6 Na at 3.76 Å", "Hg": "4 Gd at 3.25 Å and 4 Na at 3.25 Å", "Pb": "4 Na at 3.25 Å and 4 Gd at 3.25 Å"}, "shortest_distances_of_other_pairs_Å": {"Hg–Pb": 3.76}, "lowest_mixture_of_other_formulas": [{"formula": "Gd5Pb4", "space_group": "Pnma", "share_of_atoms": 0.45, "formation_energy_eV_per_atom": -0.706, "structure_is_by_analogy": true}, {"formula": "NaHg", "space_group": "Cmcm", "share_of_atoms": 0.3, "formation_energy_eV_per_atom": -0.266, "structure_is_from": "the Materials Project"}, {"formula": "NaHg2", "space_group": "P6/mmm", "share_of_atoms": 0.15, "formation_energy_eV_per_atom": -0.27, "structure_is_from": "the Materials Project"}, {"formula": "NaPb", "space_group": "I4_1/acd", "share_of_atoms": 0.1, "formation_energy_eV_per_atom": -0.273, "structure_is_from": "the Materials Project"}], "energy_above_that_mixture_meV_per_atom": 4}, "structure": {"cell": {"a": 7.511}, "sites": [["Na", "4a", 0, 0, 0], ["Gd", "4b", 0.5, 0.5, 0.5], ["Hg", "4c", 0.25, 0.25, 0.25], ["Pb", "4d", 0.75, 0.75, 0.75]], "relaxed_in": "r²SCAN", "before_relaxation": {"source": "a calculated one from the Alexandria database", "space_group": "F-43m", "cell": {"a": 7.556}, "sites": [["Na", "4a", 0, 0, 0], ["Gd", "4b", 0.5, 0.5, 0.5], ["Hg", "4c", 0.25, 0.25, 0.25], ["Pb", "4d", 0.75, 0.75, 0.75]]}}, "notes_on_the_results": {"notes": ["The states at the Fermi level are averaged over about 0.1 eV. Its bands overlap so little that this average may be what gives it most of them, so they and the Sommerfeld coefficient are only rough.", "The formation energy is relative to bcc Na, ferromagnetic hcp Gd, solid Hg and fcc Pb.", "The relaxed crystal is itself among the listed phases, one from Alexandria.", "It has no gap, as the valence and conduction bands overlap, by at least 0.20 eV.", "With spin–orbit coupling it has no gap, as the valence and conduction bands overlap by at least 0.26 eV. Without it there is none, as they overlap by at least 0.20 eV. The two overlaps come from different k-points, so a change in them needn't all be the coupling's."]}, "run_times": {"relaxation_and_ground_state": ["The learned potential PET-OMat, first guess at the structure, which DFT may not use (4 atoms): 12 s on 4 vCPUs (AMD EPYC).", "Our DFT code, r²SCAN single point, 6 runs (spin-polarised): from 10 s (4 atoms, 5×5×5 k-mesh) to 30 s (8 atoms, 216 k-points, light settings) on 4 vCPUs (Intel Xeon), summing to 1.7 min.", "Our DFT code, r²SCAN single point (8 atoms, 1,000 k-points, spin-polarised): 19 s on 16 vCPUs (Intel Xeon).", "Our DFT code, r²SCAN relaxation (4 atoms, 7×7×7 k-mesh, spin-polarised, 4 steps): 18 s on 4 vCPUs (Intel Xeon).", "Our DFT code, r²SCAN relaxation (4 atoms, 2,000 k-points, spin-polarised, 4 steps): 7 s on 16 vCPUs (AMD EPYC).", "Our DFT code, r²SCAN single point with band energies, 4 runs (8 atoms, 1,000 k-points, spin-polarised): from 28 s (bands at 44 k-points) to 63 s (bands at 335 k-points) on 16 vCPUs (Intel Xeon), summing to 2.9 min.", "Our DFT code, r²SCAN single point with density of states (8 atoms, 108 k-points, 864-point k-mesh for the density of states, spin-polarised): 17 s on 16 vCPUs (Intel Xeon).", "Our DFT code, r²SCAN+SOC single point with density of states (8 atoms, 108 k-points, 864-point k-mesh for the density of states): 59 s on 16 vCPUs (Intel Xeon).", "Our DFT code, r²SCAN+SOC single point with band energies (8 atoms, 108 k-points, bands at 13 k-points): 10 s on 16 vCPUs (AMD EPYC).", "Together these used 85 vCPU-minutes."]}}